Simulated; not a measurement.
{"formula": "La4Pt3Te", "space_group": "P6_3/mmc", "property": "plasma frequency and Fermi velocity", "method": {"name": "r²SCAN", "program": "The DFT code and BoltzTraP2 26.3.1", "known_error": "In our tests on 28 metals, its plasma frequencies missed the measured ones by 13% in the median and were mostly too high, most of all in the magnets Fe and FeSn, at 1.7 and 2.6 times the measured."}, "notes": ["BoltzTraP2 interpolated the bands from 676 irreducible k-points. The sums over the Fermi surface are at 300 K, without spin–orbit coupling. The plasma frequency is Drude's, unscreened. All electrons are taken to have one mean free path λ, which isn't calculated. Correlations that make electrons heavier are left out."], "caution": "Some of these results are doubtful; see the notes after them.", "values": {"plasma_frequency_eV": 1.25, "rms_fermi_velocity_1e5_m_per_s": 3.13, "resistivity_times_mean_free_path_1e-16_ohm_m2": 110, "lowest_plasma_frequency_eV": 1.1, "highest_plasma_frequency_eV": 1.51, "resistivity_times_mean_free_path_along_best_axis_1e-16_ohm_m2": 92.4, "resistivity_times_mean_free_path_along_worst_axis_1e-16_ohm_m2": 121}, "structure": {"cell": {"a": 4.308, "c": 29.12}, "sites": [["La", "4e", 0, 0, 0.1729], ["La", "4f", "1/3", "2/3", 0.0574], ["Pt", "2a", 0, 0, 0], ["Pt", "4f", "1/3", "2/3", 0.6181], ["Te", "2c", "1/3", "2/3", 0.25]], "relaxed_in": "r²SCAN", "starting_structure": "a calculated one from the Alexandria database"}, "ground_state": {"method": "r²SCAN", "program": "dft", "energy_above_hull_meV_per_atom": 21, "magnetic_order": "none"}, "notes_on_the_results": {"notes": ["The plasma frequency is 1.10 eV in the ab plane and 1.51 along c, with a root mean square of 1.25. On their own k-mesh, these sums have 0.18 states per eV and atom at the Fermi level.", "The resistivity times λ is 121 × 10⁻¹⁶ Ω m² in the ab plane and 92.4 along c, with a harmonic mean of 110.", "In this method it has few carriers, whose number rests on a slight overlap of the bands, so these figures are only rough."]}, "run_times": {"this_property": ["r²SCAN single point with band energies, 9 runs (16 atoms, 162 k-points): from 16 s (bands at 32 k-points) to 1.8 min (bands at 320 k-points) on 16 vCPUs (AMD EPYC), summing to 8.7 min.", "BoltzTraP2, band interpolation and Boltzmann transport, 5 runs (16 atoms, 8 bands): from 2 s (32 irreducible k-points) to 7 s (676 irreducible k-points) on 4 vCPUs (Intel Xeon), summing to 17 s.", "Together these used 2.3 vCPU-hours."]}}